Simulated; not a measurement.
{"series": "added X (8.9 per nm², or 2 for each (1×1) cell of the unreconstructed face), on bare GaAs(110)", "what_changes": "the halogen X", "about": "These values are gathered from the members' own records, and the series may have further members that aren't given here. A pair of members is compared in the methods that have both. The methods disagree on it if two put it in opposite orders, each by more than any stated margin, and it's otherwise too close to tell if one is within that margin. Signs are counted likewise. A percentage is null where the mean size is within the margin. Agreement between methods doesn't show that they're right.", "quantities": [{"quantity": "the mean energy of 1/2 X₂(g) → X(surface), in eV", "methods_and_checks": ["r²SCAN+rVV10, on the lowest structures that a search on learned potentials and DFT's relaxations found. A mean or a change counts from the starting surface. RPBE, rev-vdW-DF2 and HSE06 are single points on the r²SCAN+rVV10 structures and lattice, and of those only rev-vdW-DF2 has dispersion. The cell keeps the untreated lattice, so a modified layer can be strained. Energies have no zero-point, thermal or spin–orbit terms, and none is a barrier. Against measurements, r²SCAN+rVV10 overbound atoms on metals by a mean 12% of their bonds (28% for halogens), where RPBE erred by 5%, and its shifts of levels were off by 38%. Both missed our marks. No binding energy was checked on a semiconductor."], "members": [{"member": "F", "note": "Back bonds broken in the cell: 12. Added atoms that lie beneath a neighbour: 4. Atoms other than H, N, O, S and halogens that lie over 1.2 Å from the starting places that they best match: 3 As (up to 3.5 Å) and 3 Ga (up to 6.6 Å; 1 lifted by over 1.5 Å, and at most 2.5). New bonds among the surface's own atoms: 6 As–As.", "r²SCAN+rVV10": -3.55, "RPBE": -3.06, "rev-vdW-DF2": -3.32, "HSE06": -3.36}, {"member": "Cl", "note": "Back bonds broken in the cell: 14. Added atoms that lie beneath a neighbour: 2. Atoms other than H, N, O, S and halogens that lie over 1.2 Å from the starting places that they best match: 4 As (up to 7.3 Å; 4 lifted by over 1.5 Å, and at most 3.4) and 2 Ga (up to 7.0 Å; 2 lifted by over 1.5 Å, and at most 3.5). New bonds among the surface's own atoms: 3 As–Ga and 5 As–As.", "r²SCAN+rVV10": -1.8, "RPBE": -1.42, "rev-vdW-DF2": -1.65, "HSE06": -1.6}, {"member": "Br", "note": "Back bonds broken in the cell: 14. Added atoms that lie beneath a neighbour: 2. Atoms other than H, N, O, S and halogens that lie over 1.2 Å from the starting places that they best match: 4 As (up to 8.0 Å; 4 lifted by over 1.5 Å, and at most 5.6) and 2 Ga (up to 7.2 Å; 2 lifted by over 1.5 Å, and at most 4.1). New bonds among the surface's own atoms: 5 As–As and 3 As–Ga.", "r²SCAN+rVV10": -1.53, "RPBE": -1.12, "rev-vdW-DF2": -1.4, "HSE06": -1.31}], "agreement": {"margin": 0.03, "all methods": {"on_each_member's_sign": {"agree": 3, "disagree": 0}, "on_each_pair's_order": {"agree": 3, "disagree": 0}}, "RPBE against r²SCAN+rVV10": {"on_each_member's_sign": {"agree": 3, "disagree": 0}, "on_each_pair's_order": {"agree": 3, "disagree": 0}, "mean_difference": 0.427, "mean_absolute_difference_as_percent_of_the_mean_size": 18.6, "mean_absolute_difference_in_changes_between_members_as_percent_of_their_mean_size": 5.4}, "rev-vdW-DF2 against r²SCAN+rVV10": {"on_each_member's_sign": {"agree": 3, "disagree": 0}, "on_each_pair's_order": {"agree": 3, "disagree": 0}, "mean_difference": 0.17, "mean_absolute_difference_as_percent_of_the_mean_size": 7.4, "mean_absolute_difference_in_changes_between_members_as_percent_of_their_mean_size": 5.0}, "HSE06 against r²SCAN+rVV10": {"on_each_member's_sign": {"agree": 3, "disagree": 0}, "on_each_pair's_order": {"agree": 3, "disagree": 0}, "mean_difference": 0.203, "mean_absolute_difference_as_percent_of_the_mean_size": 8.9, "mean_absolute_difference_in_changes_between_members_as_percent_of_their_mean_size": 1.5}}}, {"quantity": "the rise of the vacuum level over the slab's inside, in eV", "methods_and_checks": ["r²SCAN+rVV10, on the lowest structures that a search on learned potentials and DFT's relaxations found. A mean or a change counts from the starting surface. RPBE, rev-vdW-DF2 and HSE06 are single points on the r²SCAN+rVV10 structures and lattice, and of those only rev-vdW-DF2 has dispersion. The cell keeps the untreated lattice, so a modified layer can be strained. Energies have no zero-point, thermal or spin–orbit terms, and none is a barrier. Against measurements, r²SCAN+rVV10 overbound atoms on metals by a mean 12% of their bonds (28% for halogens), where RPBE erred by 5%, and its shifts of levels were off by 38%. Both missed our marks. No binding energy was checked on a semiconductor. A rebuilt layer's shift of levels depends on the structure that its search ended in, which all the methods share. In 76 such layers a second search moved it by a mean 22% (0.24 eV) in r²SCAN+rVV10, and by up to 2 eV, with a change of sign. It moved 78 plain overlayers' shifts by a mean 4%, and seven of those by 0.05 to 0.5 eV."], "members": [{"member": "F", "r²SCAN+rVV10": 1.29, "RPBE": 1.27, "rev-vdW-DF2": 1.29, "HSE06": 1.37}, {"member": "Cl", "r²SCAN+rVV10": 1.32, "RPBE": 1.35, "rev-vdW-DF2": 1.3, "HSE06": 1.41}, {"member": "Br", "r²SCAN+rVV10": 0.15, "RPBE": 0.2, "rev-vdW-DF2": 0.18, "HSE06": 0.2}], "agreement": {"margin": 0.03, "all methods": {"on_each_member's_sign": {"agree": 3, "disagree": 0}, "on_each_pair's_order": {"agree": 2, "disagree": 0, "too_close_to_tell": 1}}, "RPBE against r²SCAN+rVV10": {"on_each_member's_sign": {"agree": 3, "disagree": 0}, "on_each_pair's_order": {"agree": 2, "disagree": 0, "too_close_to_tell": 1}, "mean_difference": 0.02, "mean_absolute_difference_as_percent_of_the_mean_size": 3.6, "mean_absolute_difference_in_changes_between_members_as_percent_of_their_mean_size": 6.0}, "rev-vdW-DF2 against r²SCAN+rVV10": {"on_each_member's_sign": {"agree": 3, "disagree": 0}, "on_each_pair's_order": {"agree": 2, "disagree": 0, "too_close_to_tell": 1}, "mean_difference": 0.00333, "mean_absolute_difference_as_percent_of_the_mean_size": 1.8, "mean_absolute_difference_in_changes_between_members_as_percent_of_their_mean_size": 4.3}, "HSE06 against r²SCAN+rVV10": {"on_each_member's_sign": {"agree": 3, "disagree": 0}, "on_each_pair's_order": {"agree": 2, "disagree": 0, "too_close_to_tell": 1}, "mean_difference": 0.0733, "mean_absolute_difference_as_percent_of_the_mean_size": 8.0, "mean_absolute_difference_in_changes_between_members_as_percent_of_their_mean_size": 3.4}}}, {"quantity": "the energy to take off GaX₃(g), in eV", "methods_and_checks": ["r²SCAN+rVV10. Each value is one local removal from the lowest structure that a search found, with ligands from within 5 Å. What stays behind was only relaxed, so a value is an upper bound, and can jump by several eV between members with the atom that was within reach and how well its hole heals. All the methods share those structures, so their agreement doesn't make such a jump a trend in etching. None has been checked against a measurement. RPBE, rev-vdW-DF2 and HSE06 are single points on the r²SCAN+rVV10 structures and lattice, and of those only rev-vdW-DF2 has dispersion. The cell keeps the untreated lattice, so a modified layer can be strained. Energies have no zero-point, thermal or spin–orbit terms, and none is a barrier."], "members": [{"member": "F", "note": "Bonds cut: 1 As–Ga and 1 Ga–F. It had 3 of its 3 ligands already.", "r²SCAN+rVV10": 2.71, "RPBE": 1.1, "rev-vdW-DF2": 2.11, "HSE06": 1.95}, {"member": "Cl", "note": "Bonds cut: 1 Ga–Cl. It had 3 of its 3 ligands already.", "r²SCAN+rVV10": 0.75, "RPBE": -0.06, "rev-vdW-DF2": 0.69, "HSE06": 0.21}, {"member": "Br", "note": "Bonds cut: 1 Ga–Br. It had 3 of its 3 ligands already.", "r²SCAN+rVV10": 1.07, "RPBE": -0.13, "rev-vdW-DF2": 0.95, "HSE06": 0.31}], "agreement": {"margin": 0.03, "all methods": {"on_each_member's_sign": {"agree": 1, "disagree": 2}, "on_each_pair's_order": {"agree": 2, "disagree": 1}}, "RPBE against r²SCAN+rVV10": {"on_each_member's_sign": {"agree": 1, "disagree": 2}, "on_each_pair's_order": {"agree": 2, "disagree": 1}, "mean_difference": -1.21, "mean_absolute_difference_as_percent_of_the_mean_size": 79.9, "mean_absolute_difference_in_changes_between_members_as_percent_of_their_mean_size": 40.8}, "rev-vdW-DF2 against r²SCAN+rVV10": {"on_each_member's_sign": {"agree": 3, "disagree": 0}, "on_each_pair's_order": {"agree": 3, "disagree": 0}, "mean_difference": -0.26, "mean_absolute_difference_as_percent_of_the_mean_size": 17.2, "mean_absolute_difference_in_changes_between_members_as_percent_of_their_mean_size": 27.6}, "HSE06 against r²SCAN+rVV10": {"on_each_member's_sign": {"agree": 3, "disagree": 0}, "on_each_pair's_order": {"agree": 3, "disagree": 0}, "mean_difference": -0.687, "mean_absolute_difference_as_percent_of_the_mean_size": 45.5, "mean_absolute_difference_in_changes_between_members_as_percent_of_their_mean_size": 11.2}}}, {"quantity": "the energy to take off AsX₃(g), in eV", "methods_and_checks": ["r²SCAN+rVV10. Each value is one local removal from the lowest structure that a search found, with ligands from within 5 Å. What stays behind was only relaxed, so a value is an upper bound, and can jump by several eV between members with the atom that was within reach and how well its hole heals. All the methods share those structures, so their agreement doesn't make such a jump a trend in etching. None has been checked against a measurement. RPBE, rev-vdW-DF2 and HSE06 are single points on the r²SCAN+rVV10 structures and lattice, and of those only rev-vdW-DF2 has dispersion. The cell keeps the untreated lattice, so a modified layer can be strained. Energies have no zero-point, thermal or spin–orbit terms, and none is a barrier."], "members": [{"member": "F", "note": "Bonds cut: 2 As–As, 1 As–Ga and 5 Ga–F. It had none of its 3 ligands, and took 3 from other atoms.", "r²SCAN+rVV10": 3.61, "RPBE": 2.21, "rev-vdW-DF2": 2.95, "HSE06": 2.96}, {"member": "Cl", "note": "Bonds cut: 2 As–As and 3 Ga–Cl. It had 1 of its 3 ligands, and took 2 from other atoms.", "r²SCAN+rVV10": 2.94, "RPBE": 1.64, "rev-vdW-DF2": 2.54, "HSE06": 2.33}, {"member": "Br", "note": "Bonds cut: 3 As–As, 4 Ga–Br and 1 As–Br. It had none of its 3 ligands, and took 3 from other atoms. With the rest in its lowest known form it would be 3.15 eV in r²SCAN+rVV10.", "r²SCAN+rVV10": 3.57, "RPBE": 2.08, "rev-vdW-DF2": 3.04, "HSE06": 2.96}], "agreement": {"margin": 0.03, "all methods": {"on_each_member's_sign": {"agree": 3, "disagree": 0}, "on_each_pair's_order": {"agree": 2, "disagree": 1}}, "RPBE against r²SCAN+rVV10": {"on_each_member's_sign": {"agree": 3, "disagree": 0}, "on_each_pair's_order": {"agree": 3, "disagree": 0}, "mean_difference": -1.4, "mean_absolute_difference_as_percent_of_the_mean_size": 41.4, "mean_absolute_difference_in_changes_between_members_as_percent_of_their_mean_size": 28.4}, "rev-vdW-DF2 against r²SCAN+rVV10": {"on_each_member's_sign": {"agree": 3, "disagree": 0}, "on_each_pair's_order": {"agree": 2, "disagree": 1}, "mean_difference": -0.53, "mean_absolute_difference_as_percent_of_the_mean_size": 15.7, "mean_absolute_difference_in_changes_between_members_as_percent_of_their_mean_size": 38.8}, "HSE06 against r²SCAN+rVV10": {"on_each_member's_sign": {"agree": 3, "disagree": 0}, "on_each_pair's_order": {"agree": 2, "disagree": 0, "too_close_to_tell": 1}, "mean_difference": -0.623, "mean_absolute_difference_as_percent_of_the_mean_size": 18.5, "mean_absolute_difference_in_changes_between_members_as_percent_of_their_mean_size": 6.0}}}, {"quantity": "the energy to take off GaX(g), in eV", "methods_and_checks": ["r²SCAN+rVV10. Each value is one local removal from the lowest structure that a search found, with ligands from within 5 Å. What stays behind was only relaxed, so a value is an upper bound, and can jump by several eV between members with the atom that was within reach and how well its hole heals. All the methods share those structures, so their agreement doesn't make such a jump a trend in etching. None has been checked against a measurement. RPBE, rev-vdW-DF2 and HSE06 are single points on the r²SCAN+rVV10 structures and lattice, and of those only rev-vdW-DF2 has dispersion. The cell keeps the untreated lattice, so a modified layer can be strained. Energies have no zero-point, thermal or spin–orbit terms, and none is a barrier."], "members": [{"member": "Cl", "note": "Bonds cut: 2 As–Ga and 1 Ga–Cl. It had 1 of its 1 ligand already.", "r²SCAN+rVV10": 2.65, "RPBE": 1.34, "rev-vdW-DF2": 1.96, "HSE06": 2.19}, {"member": "Br", "note": "Bonds cut: 3 Ga–Br. It had 1 of its 1 ligand already. With the rest in its lowest known form it would be 3.34 eV in r²SCAN+rVV10.", "r²SCAN+rVV10": 3.9, "RPBE": 2.52, "rev-vdW-DF2": 3.17, "HSE06": 3.35}], "agreement": {"margin": 0.03, "all methods": {"on_each_member's_sign": {"agree": 2, "disagree": 0}, "on_each_pair's_order": {"agree": 1, "disagree": 0}}, "RPBE against r²SCAN+rVV10": {"on_each_member's_sign": {"agree": 2, "disagree": 0}, "on_each_pair's_order": {"agree": 1, "disagree": 0}, "mean_difference": -1.34, "mean_absolute_difference_as_percent_of_the_mean_size": 41.1, "mean_absolute_difference_in_changes_between_members_as_percent_of_their_mean_size": 5.6}, "rev-vdW-DF2 against r²SCAN+rVV10": {"on_each_member's_sign": {"agree": 2, "disagree": 0}, "on_each_pair's_order": {"agree": 1, "disagree": 0}, "mean_difference": -0.71, "mean_absolute_difference_as_percent_of_the_mean_size": 21.7, "mean_absolute_difference_in_changes_between_members_as_percent_of_their_mean_size": 3.2}, "HSE06 against r²SCAN+rVV10": {"on_each_member's_sign": {"agree": 2, "disagree": 0}, "on_each_pair's_order": {"agree": 1, "disagree": 0}, "mean_difference": -0.505, "mean_absolute_difference_as_percent_of_the_mean_size": 15.4, "mean_absolute_difference_in_changes_between_members_as_percent_of_their_mean_size": 7.2}}}]}